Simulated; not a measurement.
{"formula": "NaCuHg2F8", "space_group": "Cmmm", "property": "band gap", "method": {"name": "HSE06, without phonons or spin–orbit coupling, but for the values that name the coupling", "program": "dft", "known_error": "In our tests on 44 magnetic insulators of 3d metals, HSE06 missed the measured gap, mostly an edge of absorption, by 0.7 eV on average, and was usually too wide."}, "notes": ["Whether the gap is direct is judged in the zone of the magnetic cell, which is twice as large as the crystal's primitive cell and folds its bands.", "Excitations within a partly filled d shell can absorb light far below this gap.", "That is with the moments along c, and is only an estimate, since a magnet's band edges may be other states in the two methods.", "The remaining notes are on the crystal's structure and ground state.", "r²SCAN can choose the wrong magnetic order, or give one to a crystal that really has none."], "values": {"band_gap_eV": 2.59, "gap_type": "indirect, but nearly direct", "least_direct_gap_eV": 2.6, "band_gap_with_spin_orbit_eV": 2.51}, "structure": {"cell": {"a": 7.057, "b": 7.09, "c": 6.921}, "sites": [["Na", "2a", 0, 0, 0], ["Cu", "2d", 0, 0, 0.5], ["Hg", "4l", 0, 0.5, 0.2552], ["F", "4i", 0, 0.3044, 0], ["F", "4j", 0, 0.2706, 0.5], ["F", "8o", 0.1805, 0, 0.2968]], "relaxed_in": "r²SCAN", "starting_structure": "a calculated one from the Alexandria database"}, "ground_state": {"method": "r²SCAN", "program": "dft", "energy_above_hull_meV_per_atom": 33, "band_gap_eV": 1.2, "band_gap_with_spin_orbit_eV": 1.12, "magnetic_order": "antiferromagnetic"}, "notes_on_the_results": {"notes": ["The gap with spin–orbit coupling is HSE06's, less the 0.08 eV that the coupling takes from the gap in r²SCAN on this structure."]}, "run_times": {"this_property": ["HSE06 single point with band energies (24 atoms, 24 k-points, bands at 5 k-points, spin-polarised): 62 s on 16 vCPUs (AMD EPYC)."]}}